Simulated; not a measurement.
{"formula": "Au3SnSb", "space_group": "P2_1/m", "property": "relaxed structure and formation energy", "method": {"name": "r²SCAN+rVV10", "program": "dft"}, "notes": ["The values with spin–orbit coupling rest on a further run, with no atom moved. All the others leave it out.", "The hull is built from a list of measured and predicted phases of these elements, in the same method. Most of those were relaxed by a learned potential and then loosely by DFT, which in a few left the potential's cell as it was.", "In our tests the cohesive energies of 22 transition metals missed by 0.4 eV per atom on average, and a compound carries its elements' errors in proportion.", "The states at the Fermi level are averaged over about 0.1 eV.", "A label such as Au1 counts that element's sites, in the structure's order.", "The formation energy is relative to fcc Au, grey Sn and rhombohedral Sb.", "Our list of phases has no other structure of this formula, so none was compared."], "values": {"formation_energy_eV_per_atom": 0.012, "energy_above_hull_meV_per_atom": 83, "cohesive_energy_eV_per_atom": 3.53, "band_gap_eV": 0.0, "states_at_fermi_level_per_eV_per_atom": 0.28, "unenhanced_sommerfeld_coefficient_mJ_per_K2_per_mol_of_atoms": 0.67, "density_g_per_cm3": 11.56, "volume_Å3_per_atom": 23.89, "magnetic_order": "none", "formation_energy_with_spin_orbit_eV_per_atom": 0.016, "band_gap_with_spin_orbit_eV": 0.0, "states_at_fermi_level_with_spin_orbit_per_eV_per_atom": 0.29, "dimensions_of_bonding": 3, "is_polar": false, "nearest_neighbours_Å": {"Au–Sb": 2.65, "Au–Sn": 2.76}, "neighbours": {"Au1": "2 Sb at 2.65 and 2.70 Å, 1 Sn at 2.82 Å and 2 Au at 2.86 Å", "Au2": "1 Sb at 2.68 Å, 3 Sn (1 at 2.76, 1 at 2.78 and 1 at 2.90 Å) and 3 Au (1 at 2.81, 1 at 2.86 and 1 at 3.00 Å)", "Sn": "7 Au at 2.76 to 2.90 Å and 1 Sb at 3.20 Å", "Sb": "4 Au (1 at 2.65, 2 at 2.68 and 1 at 2.70 Å) and 1 Sn at 3.20 Å"}, "lowest_mixture_of_other_formulas": [{"formula": "AuSnSb", "space_group": "Pbca", "share_of_atoms": 0.6, "formation_energy_eV_per_atom": -0.118, "structure_is_by_analogy": true}, {"formula": "Au", "share_of_atoms": 0.4}], "energy_above_that_mixture_meV_per_atom": 83}, "structure": {"cell": {"a": 4.827, "b": 7.226, "c": 7.088, "beta": 104.93}, "sites": [["Au", "2e", 0.1083, 0.25, 0.4586], ["Au", "4f", 0.2656, 0.0553, 0.1513], ["Sn", "2e", 0.724, 0.25, 0.0844], ["Sb", "2e", 0.6772, 0.25, 0.6263]], "relaxed_in": "r²SCAN+rVV10", "before_relaxation": {"source": "a calculated one from the Alexandria database", "space_group": "P2_1/m", "cell": {"a": 4.922, "b": 7.298, "c": 7.256, "beta": 105.65}, "sites": [["Au", "2e", 0.0877, 0.25, 0.4563], ["Au", "4f", 0.262, 0.0544, 0.1588], ["Sn", "2e", 0.7118, 0.25, 0.0746], ["Sb", "2e", 0.658, 0.25, 0.6162]]}}, "notes_on_the_results": {"notes": ["DFT reaches this structure both by itself and after a learned potential has taken the relaxation's first steps. No distortion of lower symmetry was looked for, except any that an order of spins or orbitals brings, so the crystal may be unstable against one.", "No lower state came from starting with parallel spins.", "Its electrons could fill whole bands, but these overlap the next by at least 1.86 eV."], "on_the_method": {"known_error": "On compounds with a large volume per atom in our tests, it missed measured formation enthalpies by 0.06 eV per atom and volumes by 1.7% on average. Its competing phases and elements may have used any of our builds. Put on one zero, their energies agreed within 0.13 meV per atom in nine of ten, but about one magnetic run in fifty ended in another state."}}, "run_times": {"relaxation_and_ground_state": ["The learned potential PET-MAD, first guess at the structure, which DFT may not use (10 atoms): 15 s on 4 vCPUs (AMD EPYC).", "r²SCAN+rVV10 single point, 3 runs (10 atoms): from 25 s (144 k-points, light settings) to 37 s (40 k-points, spin-polarised) on 4 vCPUs (Intel Xeon), summing to 99 s.", "r²SCAN+rVV10 single point, 3 runs (10 atoms): from 6 s (144 k-points, spin-polarised, light settings) to 21 s (384 k-points) on 16 vCPUs, summing to 35 s.", "r²SCAN+rVV10 relaxation, 5 runs (10 atoms): from 6 s (60 k-points, 5 steps) to 41 s (384 k-points, 5 steps) on 16 vCPUs, summing to 1.7 min.", "r²SCAN+rVV10 single point with band energies (10 atoms, 192 k-points, bands at 273 k-points): 26 s on 16 vCPUs (Intel Xeon).", "r²SCAN+rVV10 single point with density of states (10 atoms, 84 k-points, 672-point k-mesh for the density of states): 15 s on 16 vCPUs (Intel Xeon).", "r²SCAN+rVV10+SOC single point with density of states (10 atoms, 84 k-points, 672-point k-mesh for the density of states): 82 s on 16 vCPUs (Intel Xeon).", "Together these used 77 vCPU-minutes."]}}